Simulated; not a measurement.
{"formula": "Er2Fe2Si2C", "space_group": "C2/m", "property": "magnetic moments under pressure", "method": {"name": "r²SCAN, from cells of slightly less and more volume with the shape and atoms relaxed, at 0 K", "program": "our DFT code", "known_error": "In our tests of r²SCAN on three strongly magnetic metals, the net moment's fall with pressure was within 12% of the measured one in two of them, but three times too small in YFe₂, and in 29 crystals whose d ln m/d ln V was 1 or more, another meta-GGA found no magnetic order in half, and typically differed by a factor of two in the rest; none of those tests used our PAW files with 4f in the core."}, "notes": ["The remaining notes are on the crystal's structure and ground state.", "Er is calculated as trivalent, with its 4f electrons held in the core, so their moment and levels are left out. Its PAW file is pslibrary's, regenerated with an added f projector that was set by agreement with VASP.", "r²SCAN can give a metal moments that are too large, or that the real one lacks, and can choose the wrong order."], "caution": "The crystal's structure or ground state is in some doubt; see the notes after the results.", "structure": {"cell": {"a": 10.488, "b": 3.898, "c": 6.713, "beta": 129.24}, "sites": [["Er", "4i", 0.4414, 0, 0.1746], ["Fe", "4i", 0.202, 0, 0.3046], ["Si", "4i", 0.1572, 0, 0.6046], ["C", "2a", 0, 0, 0]], "relaxed_in": "r²SCAN", "starting_structure": "a calculated one from the Materials Project"}, "values": {"log_moment_slope_with_log_volume": 4.66, "hydrostatic_bulk_modulus_GPa": 110}, "ground_state": {"method": "r²SCAN", "program": "our DFT code", "energy_above_hull_meV_per_atom": 0, "magnetic_order_without_4f_moments": "antiferromagnetic"}, "notes_on_the_results": {"notes": ["With 2% less and more volume (steps of 0.02 in ln V), and the shape and atoms relaxed, in the same magnetic order, the pressure changes by +2.25 and −2.14 GPa, which is a bulk modulus of 110 GPa. Each 1% of volume changes a by 0.36%, b by 0.24% and c by 0.39%, and the angles too.", "The integral of the spin density's size, which is 0.54 μB per atom, changes by −10.35% when squeezed and by +8.31% when stretched, so d ln m/d ln V is 4.66.", "The remaining notes are on the crystal's structure and ground state.", "In its magnetic order, a distortion shifts atoms by up to 0.01 Å, which is averaged out in the structure that is given."]}, "run_times": {"this_property": ["Our DFT code, r²SCAN relaxation in a fixed cell, 11 runs (14 atoms, 486 k-points, spin-polarised): from 51 s (2 steps) to 2.2 min (5 steps) on 16 vCPUs (AMD EPYC), summing to 16 min."]}}